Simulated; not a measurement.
{"formula": "Ti4C2AsTe", "space_group": "P-6m2", "property": "orbital make-up of the electronic states", "method": {"name": "r²SCAN, with Löwdin's projections of the states", "program": "our DFT code", "known_error": "In our tests on 61 crystals, our DFT code and VASP agreed within 0.05 eV on a centre and 1 point on a share nine times in ten, but another choice of orbitals often changes a share by 10 to 60% of itself, and typically moves a centre by 0.1 eV, or by 0.3 for an early metal's d and 0.7 for a metal's p."}, "notes": ["Our DFT code projects the states on free atoms' orbitals, made orthogonal by Löwdin's method, and our own script averages over energy, so counts and shares are approximate.", "A shell's centre is the mean energy of the middle 80% of its filled states, over all its element's atoms, and its marks are the means around their 10% and 90% points. Its count includes its share of the bonds, so a formally empty shell has one too.", "Energies are from the Fermi level, and states are counted down to −17 eV. A shell may have gaps between its marks, so its centre is a mean and needn't be a level. Weight in a distant band can pull a mark far out, and the centre too.", "Densities of states are of both spins, and are converged to about 5%, except beside narrow peaks and in dips. Those at the Fermi level are averaged over about 0.1 eV, so beside a steep edge they take in its tail.", "The rest of the states lies in shells that aren't named, such as most elements' outer s, or in no orbital, as between the atoms. Most metals' empty p shells aren't projected on, so their neighbours' counts and shares take in part of that weight.", "These states are calculated without spin–orbit coupling, which would split Te 5p."], "values": {"filled_shells": {"Ti 3d": {"electrons_per_atom": 2.9, "centre_eV": -2.52, "lower_mark_eV": null, "upper_mark_eV": -0.3}, "C 2p": {"electrons_per_atom": 3.4, "centre_eV": -3.32, "lower_mark_eV": -4.9, "upper_mark_eV": -2.3}, "As 4s": {"electrons_per_atom": 1.6, "centre_eV": -11.01, "lower_mark_eV": -12.5, "upper_mark_eV": -8.4}, "As 4p": {"electrons_per_atom": 3.8, "centre_eV": -3.11, "lower_mark_eV": -5.3, "upper_mark_eV": -0.7}, "Te 5s": {"electrons_per_atom": 1.7, "centre_eV": -12.65, "lower_mark_eV": -14.4, "upper_mark_eV": -8.7}, "Te 5p": {"electrons_per_atom": 4.4, "centre_eV": -4.43, "lower_mark_eV": null, "upper_mark_eV": -1.3}}, "states_at_the_fermi_level_per_eV_per_atom": 0.43, "mean_states_per_eV_per_atom_in_ranges_from_the_fermi_level": {"−1.5 to 0 eV": 0.44, "−0.3 to 0 eV": 0.53, "0 to 0.3 eV": 0.34, "0 to 1.5 eV": 0.48}, "shares_at_the_fermi_level_percent": {"Ti 3d": 80, "As 4p": 8, "Te 5p": 5, "C 2p": 3, "the rest": 3}, "states_at_the_fermi_level_per_eV_per_atom_of_its_element": {"Ti 3d": 0.69, "C 2p": 0.058, "As 4s": 0.008, "As 4p": 0.26, "Te 5s": 0.016, "Te 5p": 0.18}}, "structure": {"cell": {"a": 3.284, "c": 12.135}, "sites": [["Ti", "2g", 0, 0, 0.329], ["Ti", "2h", "1/3", "2/3", 0.1481], ["C", "2i", "2/3", "1/3", 0.2406], ["As", "1a", 0, 0, 0], ["Te", "1d", "1/3", "2/3", 0.5]], "relaxed_in": "r²SCAN", "starting_structure": "a calculated one from the Open Quantum Materials Database"}, "ground_state": {"method": "r²SCAN", "program": "our DFT code", "energy_above_hull_meV_per_atom": 84, "magnetic_order": "none"}, "notes_on_the_results": {"notes": ["Part of Ti 3d lies far down, among the s bands, which pull its lower mark down to −7.1 eV, so that isn't given as a value.", "Part of Te 5p lies far down, among the s bands, which pull its lower mark down to −7.1 eV, so that isn't given as a value.", "Within 1.5 eV of the Fermi level the density of states, per eV and atom and averaged over about 0.1 eV, is highest (0.80) at −0.45 eV. It stays above half of that from −0.68 to +0.03 eV. Within 1.5 eV of the Fermi level it is lowest (0.24) at −1.20 eV."]}, "run_times": {"this_property": ["Our DFT code, r²SCAN single point with density of states (8 atoms, 432 k-points, 3,174-point k-mesh for the density of states): 66 s on 4 vCPUs (AMD EPYC)."]}}